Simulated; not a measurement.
{"formula": "Cs2AgCmBr6", "space_group": "Fm-3m", "property": "electric field gradients and quadrupole couplings", "method": {"name": "r²SCAN+rVV10", "program": "dft", "known_error": "In our tests on 74 crystals, none a known magnet or with a U, 83 quadrupole couplings lay typically 10% from the measured ones, but small ones can be far off, and in four salts with nearly degenerate d orbitals Fe's Mössbauer splittings were mostly 1.6 to 3 times too large."}, "notes": ["The gradients are for atoms at rest. Vzz is the tensor's principal value of largest size. A coupling is the size of eQVzz/h, for the isotope's tabulated quadrupole moment Q (Stone, IAEA, INDC(NDS)-0833, 2021).", "Spin–orbit coupling is left out, which can move the gradients at and beside Cm. In our tests it moved some heavy elements' by next to nothing, and Bi's in Bi₂Se₃ by over half.", "The gradients are those of the magnetic state, whose order, uneven filling of the orbitals or slight distortion can give a site a gradient or an asymmetry that the structure's symmetry forbids. Where it makes a site's atoms differ, the largest is given. An NQR line leaves out the hyperfine field of that order, which would split it.", "The remaining notes are on the crystal's structure and ground state.", "Nearly all the compounds of Cm from which the hull is built are copies of like elements' compounds, so a missing competing phase is likelier than usual.", "The gap of a halide in r²SCAN+rVV10 is typically 25 to 35% too narrow, by our tests.", "With spin–orbit coupling a gap in r²SCAN+rVV10 is usually too narrow, so it needn't be nearer the real one than the gap without.", "r²SCAN+rVV10 can choose the wrong magnetic order, or give one to a crystal that really has none."], "caution": "The crystal's structure or ground state is in some doubt; see the notes after the results.", "structure": {"cell": {"a": 11.26}, "sites": [["Cs", "8c", 0.25, 0.25, 0.25], ["Ag", "4a", 0, 0, 0], ["Cm", "4b", 0.5, 0.5, 0.5], ["Br", "24e", 0.2491, 0, 0]], "relaxed_in": "r²SCAN+rVV10", "starting_structure": "a guess, made by putting other elements into another crystal's structure, with its cell estimated from like compounds, by learned potentials and a fit to DFT's volumes"}, "values": {"sites": {"Cs": {"Vzz_1e21_V_per_m2": 0.0}, "Ag": {"Vzz_1e21_V_per_m2": 0.0}, "Cm": {"Vzz_1e21_V_per_m2": 0.0}, "Br": {"Vzz_1e21_V_per_m2": 12.0, "asymmetry": 0.0, "Vzz_axis": "along ⟨100⟩ (along its bonds to Ag and Cm)", "isotope": "79Br", "quadrupole_coupling_size_MHz": 89.9, "highest_NQR_line_MHz": 44.9}}}, "ground_state": {"method": "r²SCAN+rVV10", "program": "dft", "energy_above_hull_meV_per_atom": 3, "magnetic_order": "antiferromagnetic", "kind_of_order_is_decided_in_this_method": false}, "notes_on_the_results": {"notes": ["Among the atoms of Br, Vzz lies along 3 different directions.", "By Löwdin's projections, Br's p orbital along the axis of Vzz holds 1.74 electrons, and the two across it 1.84 each on average. These counts move charge from anions to cations, so they compare only between sites with like neighbours, and to about 0.03 electron. In our tests an imbalance of under 0.2 electron followed the gradient poorly.", "The remaining notes are on the crystal's structure and ground state.", "The magnetic order is undecided, since the lowest states are too close to rank with confidence. The spins lie 8.0 Å or more apart and hardly couple, so they would be paramagnetic at all but the lowest temperatures."]}, "run_times": {"this_property": ["r²SCAN+rVV10 single point with electric field gradients (20 atoms, 64 k-points, spin-polarised): 36 s on 16 vCPUs (Intel Xeon).", "r²SCAN+rVV10 single point (20 atoms, 64 k-points, spin-polarised): 58 s on 16 vCPUs (Intel Xeon).", "Together these used 25 vCPU-minutes."]}}